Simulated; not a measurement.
{"formula": "K4LaAc3Te8", "space_group": "R-3m", "property": "Bader charges", "method": {"name": "r²SCAN+rVV10, with Bader's analysis of the density", "program": "our DFT code", "known_error": "In our tests on over 100 crystals, our DFT code's and VASP's mean charges of an element differed by 0.01 e in the median, and by about 0.3 e at most, in perchlorates, where our DFT code's match a calculation with all the electrons."}, "notes": ["A Bader charge is not an oxidation state: in a salt it's usually smaller, and in an alloy it also counts how the atoms share the space.", "Our own script averages the atoms' charges, and gives any maximum of the density on a bond between two like atoms of a non-metal or metalloid to those atoms.", "The values leave out spin–orbit coupling.", "The remaining notes are on the crystal's structure and ground state.", "The gap in r²SCAN+rVV10 is typically 20 to 30% too narrow, by our tests.", "With spin–orbit coupling a gap in r²SCAN+rVV10 is usually too narrow, so it needn't be nearer the real one than the gap without."], "structure": {"cell": {"a": 9.574, "c": 24.285}, "sites": [["K", "3a", 0, 0, 0], ["K", "9e", 0.5, 0, 0], ["La", "3b", 0, 0, 0.5], ["Ac", "9d", 0.5, 0, 0.5], ["Te", "6c", 0, 0, 0.2431], ["Te", "18h", 0.1634, 0.8366, 0.575]], "relaxed_in": "r²SCAN+rVV10", "starting_structure": "a calculated one from the Alexandria database"}, "values": {"mean_charges_e": {"K": 0.8, "La": 1.78, "Ac": 1.92, "Te": -1.34}, "mean_basin_volumes_Å3": {"K": 22.8, "La": 24.2, "Ac": 27.6, "Te": 55.5}}, "ground_state": {"method": "r²SCAN+rVV10", "program": "our DFT code", "energy_above_hull_meV_per_atom": 2, "magnetic_order": "none"}, "run_times": {"this_property": ["Our DFT code, r²SCAN+rVV10 single point with Bader charges (16 atoms, 4×4×4 k-mesh): 93 s on 4 vCPUs (Intel Xeon)."]}}